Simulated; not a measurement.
{"material": "amorphous ZrO₂", "nominal_atomic_percent": {"O": 66.67, "Zr": 33.33}, "how_its_cells_were_made": "The learned potential PET-MAD-S 1.6 cooled 6 melts of about 99 atoms (starting temperature 3600 to 4200 K) at 80 to 92 K/ps, with its pressure corrected to DFT's, to 45% of their starting temperature, and then to 300 K in a few ps. VASP, in r²SCAN+rVV10 without spin, then relaxed each glass's atoms and volume at 0 K. Springs kept the hot anions from pairing. So fast a quench leaves more disorder than a real glass has, and the composition may really crystallise or unmix.", "cells": 6, "density": {"method": "The volume that VASP's r²SCAN+rVV10 gave after the learned potential's quench.", "known_error": "It was 4% from the measured density (root mean square) in 45 oxide glasses and dense films.", "g_per_cm3": 5.54}, "thermal_conductivity": {"method": "Calculated by the harmonic theory of Allen and Feldman, in r²SCAN+rVV10 without spin, by our plane-wave PAW DFT code. That relaxed each cell's atoms again at its volume, to 0.003 eV/Å, and found its force constants by perturbation theory, at 500 eV and Γ. They were interpolated to 4×4×4 wavevectors, with the long-ranged forces of the Born charges. A mode's diffusivity sums its couplings to the others by the heat flux, and we gave that sum's delta function a Gaussian's standard deviation of 1.1 to 1.2 meV, which is four spacings of the lower half of the modes. The modes have Bose–Einstein statistics, and the structure is frozen at every temperature. Anharmonicity, the long free paths of sound waves, any electrons' heat and a film's interfaces are left out.", "known_error": "It usually reads low, and it failed its check on films. For about 55 bulk oxide glasses at room temperature, it gave a median 0.8 of the measured value, and 0.65 to 1.1 for eight in ten. About a quarter of those were measured as diffusivities, which we multiplied by our own heat capacities. For 19 oxide and nitride films the median was 0.8 too, but that range was 0.5 to 1.6, and it predicted the changes between one laboratory's films no better than assuming none. In–Zn and In–Ga–Zn oxides read 0.45 to 0.75, and no oxide of Hf or Zr could be checked. Other temperatures are nearly unchecked, and the cold values can be much lower still, as Si₃N₄'s was at 100 K.", "numerical_tests": "In tests on three to fourteen oxide cells each, other k-points, a higher cutoff or HSE06 moved the value at 300 K by under 2%. Twice the atoms moved Al₂O₃'s by 2%, and SiO₂'s by −1 ± 8%. VASP's force constants, with our own sum, agreed within 3% in two cells.", "cautions": ["Some of these results are doubtful; see the notes after them."], "at_300_k_w_per_m_k": 1.07, "its_standard_error_over_the_cells": 0.03, "by_cell_at_300_k_w_per_m_k": {"1": 1.03, "2": 1.01, "3": 1.04, "4": 1.18, "5": 1.08, "6": 1.1}, "thermal_diffusivity_at_300_k_mm2_per_s": 0.42, "by_temperature_w_per_m_k": {"100 K": 0.504, "150 K": 0.728, "200 K": 0.887, "250 K": 0.997, "300 K": 1.07, "400 K": 1.17, "500 K": 1.22, "600 K": 1.25}, "notes_on_the_results": {"cautions": ["In cell 4, the Bragg reflections are near or over our limit for a glass, so there may be some crystalline order."]}}, "minimum_thermal_conductivity": {"method": "Cahill and Pohl's formula, for comparison, with the speeds of sound from Voigt's averages of VASP's r²SCAN+rVV10 elastic constants. For those a learned potential proposed how the ions follow a strain.", "known_error": "For about 75 oxides and nitrides, the value at 300 K was a median 1.0 times the measured one, and 0.7 to 1.6 for eight in ten. Such cells' Young's moduli average about a fifth under the measured ones, so the speeds are probably a tenth low.", "longitudinal_and_transverse_speeds_km_per_s": [5.99, 3.07], "at_300_k_w_per_m_k": 1.1, "at_high_temperature_w_per_m_k": 1.3}, "thermodynamics": {"method": "Our harmonic sums over the same r²SCAN+rVV10 modes of our DFT code, at constant volume.", "known_error": "They weren't checked against measurements. They leave out anharmonicity, expansion, the glass transition and the configurational entropy.", "heat_capacity_j_per_g_k": {"100 K": 0.173, "150 K": 0.277, "200 K": 0.358, "250 K": 0.418, "300 K": 0.46, "400 K": 0.514, "500 K": 0.544, "600 K": 0.561}, "vibrational_entropy_at_300_k_j_per_k_and_mole_of_atoms": 18.6, "zero_point_energy_mev_per_atom": 68.4}, "vibrations": {"method": "Our sums over the same harmonic r²SCAN+rVV10 modes and Allen–Feldman diffusivities of our DFT code, with the cells pooled. A participation ratio is 1 where all atoms share a mode's energy equally.", "known_error": "They weren't checked against measurements. In four cells of various glasses, VASP's wavenumbers agreed within about 5 cm⁻¹ (root mean square). So small a cell describes the lowest band poorly, and overstates a localised mode's participation ratio.", "columns": ["per cent of the modes", "their mean diffusivity in mm²/s", "per cent of the conductivity at 300 K", "their mean participation ratio at Γ", "per cent of the infrared intensity at Γ, by the Born charges of every cell"], "by_wavenumber_per_cm": {"0 to 50": [1.0, 1.311, 4.1, 0.22, 0.1], "50 to 100": [4.9, 0.672, 10.2, 0.29, 0.6], "100 to 150": [8.4, 0.546, 13.9, 0.32, 1.6], "150 to 200": [8.9, 0.511, 13.5, 0.37, 3.5], "200 to 250": [9.2, 0.448, 11.8, 0.41, 6.9], "250 to 300": [9.0, 0.393, 9.6, 0.45, 11.7], "300 to 350": [8.6, 0.355, 7.8, 0.47, 16.2], "350 to 400": [8.2, 0.344, 6.8, 0.44, 17.0], "400 to 450": [8.0, 0.351, 6.3, 0.41, 15.2], "450 to 500": [7.7, 0.328, 5.3, 0.38, 10.4], "500 to 550": [7.1, 0.29, 3.9, 0.36, 6.7], "550 to 600": [5.6, 0.269, 2.6, 0.31, 4.3], "600 to 650": [2.8, 0.205, 0.9, 0.28, 1.5], "650 to 700": [4.0, 0.27, 1.5, 0.31, 1.4], "700 to 750": [3.8, 0.251, 1.2, 0.25, 1.5], "750 to 800": [2.2, 0.181, 0.4, 0.15, 0.8], "800 to 850": [0.6, 0.11, 0.1, 0.06, 0.4]}}, "dielectric_response": {"method": "Perturbation theory in r²SCAN+rVV10 by our DFT code, on a shifted 2×2×2 mesh, with the ions' part from the harmonic modes at Γ. One soft mode can dominate that part in a cell, so these are medians over every cell.", "known_error": "These weren't themselves checked against measurements. In 356 oxide cells both constants were a median 2% above those of a method in VASP, whose static constant erred by about 25% against measured oxides. That one was 1.6 to 1.8 times too high for five of nine films with much La or Zr, and only 0.4 to 0.6 of the four highest measured constants, those of Nb₂O₅, SrTa₂O₆, LaLuO₃ and a bismuth borate.", "electronic_dielectric_constant": 4.81, "static_dielectric_constant": 24.3, "mean_born_charges_e": {"O": -2.59, "Zr": 5.18}}, "run_times": ["r²SCAN+rVV10 relaxation, perturbation theory with a field and Allen–Feldman sums in our DFT code, 6 runs (99 atoms): 495 to 630 s each on 16 vCPUs (AMD EPYC)."]}